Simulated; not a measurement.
{"formula": "CaAlAs", "space_group": "Cmcm", "property": "Bader charges", "method": {"name": "r²SCAN, with Bader's analysis of the density", "program": "our DFT code", "known_error": "In our tests on over 100 crystals, our DFT code's and VASP's mean charges of an element differed by 0.01 e in the median, and by about 0.3 e at most, in perchlorates, where our DFT code's match a calculation with all the electrons."}, "notes": ["A Bader charge is not an oxidation state: in a salt it's usually smaller, and in an alloy it also counts how the atoms share the space.", "Our own script averages the atoms' charges, and gives any maximum of the density on a bond between two like atoms of a non-metal or metalloid to those atoms.", "Electrons between the atoms, as in an electride, count as an atom's unless the density has a maximum there."], "structure": {"cell": {"a": 3.867, "b": 16.081, "c": 4.662}, "sites": [["Ca", "4c", 0, 0.1693, 0.25], ["Al", "4c", 0, 0.9614, 0.25], ["As", "4c", 0, 0.3563, 0.25]], "relaxed_in": "r²SCAN", "starting_structure": "a calculated one from the Alexandria database"}, "values": {"mean_charges_e": {"Ca": 1.41, "Al": 0.66, "As": -2.07}, "mean_basin_volumes_Å3": {"Ca": 14.5, "Al": 18.6, "As": 39.4}}, "ground_state": {"method": "r²SCAN", "program": "our DFT code", "energy_above_hull_meV_per_atom": 82, "magnetic_order": "none"}, "run_times": {"this_property": ["Our DFT code, r²SCAN single point with Bader charges (6 atoms, 640 k-points): 31 s on 4 vCPUs (Intel Xeon)."]}}